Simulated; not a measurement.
{"series": "Responses to fields and strains: Fluorite oxides with 4 Cr on cation sites and 2 anion vacancies, in a cell of 32 formula units, stress-free", "what_changes": "the host", "about": "These values are gathered from the members' own records, and the series may have further members that aren't given here. A pair of members is compared in the methods that have both. The methods disagree on it if two put it in opposite orders, each by more than any stated margin, and it's otherwise too close to tell if one is within that margin. Signs are counted likewise. A percentage is null where the mean size is within the margin. Agreement between methods doesn't show that they're right.", "quantities": [{"quantity": "the polar phase's mean static permittivity", "methods_and_checks": ["DFT, for one domain at 0 K, from structures that the learned potential PET-MAD proposed. Each functional has its own relaxations. Against measurements, the static permittivity of stress-free cells in r²SCAN+rVV10 had errors of −31 to +145% (8 values) in HfO2 and its alloys and −11 to +27% (6 values) in ZrO2 and its alloys."], "members": [{"member": "Hf0.5Zr0.5O2", "r²SCAN+rVV10": 22.8, "r²SCAN": 23.6, "PBEsol": 24.2, "LDA": 23.1, "HSE06": 22.9}, {"member": "HfO2", "r²SCAN+rVV10": 20.7, "r²SCAN": 21.4, "PBEsol": 22.1, "LDA": 21.2, "HSE06": 20.7}, {"member": "ZrO2", "r²SCAN+rVV10": 24.6, "r²SCAN": 25.3, "PBEsol": 26.0, "LDA": 24.8, "HSE06": 24.4}], "agreement": {"margin": 0.2, "all methods": {"on_each_member's_sign": {"agree": 3, "disagree": 0}, "on_each_pair's_order": {"agree": 3, "disagree": 0}}, "r²SCAN against r²SCAN+rVV10": {"on_each_member's_sign": {"agree": 3, "disagree": 0}, "on_each_pair's_order": {"agree": 3, "disagree": 0}, "mean_difference": 0.733, "mean_absolute_difference_as_percent_of_the_mean_size": 3.2, "mean_absolute_difference_in_changes_between_members_as_percent_of_their_mean_size": 2.6}, "PBEsol against r²SCAN+rVV10": {"on_each_member's_sign": {"agree": 3, "disagree": 0}, "on_each_pair's_order": {"agree": 3, "disagree": 0}, "mean_difference": 1.4, "mean_absolute_difference_as_percent_of_the_mean_size": 6.2, "mean_absolute_difference_in_changes_between_members_as_percent_of_their_mean_size": 0.0}, "LDA against r²SCAN+rVV10": {"on_each_member's_sign": {"agree": 3, "disagree": 0}, "on_each_pair's_order": {"agree": 3, "disagree": 0}, "mean_difference": 0.333, "mean_absolute_difference_as_percent_of_the_mean_size": 1.5, "mean_absolute_difference_in_changes_between_members_as_percent_of_their_mean_size": 7.7}, "HSE06 against r²SCAN+rVV10": {"on_each_member's_sign": {"agree": 3, "disagree": 0}, "on_each_pair's_order": {"agree": 3, "disagree": 0}, "mean_difference": -0.0333, "mean_absolute_difference_as_percent_of_the_mean_size": 0.4, "mean_absolute_difference_in_changes_between_members_as_percent_of_their_mean_size": 7.7}}}, {"quantity": "the polar phase's e33, in C/m²", "methods_and_checks": ["DFT, for one domain at 0 K, from structures that the learned potential PET-MAD proposed. Each functional has its own relaxations. Signs are for an axis along the polarisation, as counted from the fluorite structure. This quantity wasn't checked against measurements in HfO2 or ZrO2."], "members": [{"member": "Hf0.5Zr0.5O2", "r²SCAN": -2.04, "PBEsol": -1.91, "LDA": -2.05, "HSE06": -2.07}, {"member": "HfO2", "r²SCAN": -1.05, "PBEsol": -1.05, "LDA": -1.18, "HSE06": -1.1}, {"member": "ZrO2", "r²SCAN": -1.02, "PBEsol": -1.06, "LDA": -1.21, "HSE06": -1.04}]}, {"quantity": "the polar phase's d33 with its plane clamped, in pm/V", "methods_and_checks": ["DFT, for one domain at 0 K, from structures that the learned potential PET-MAD proposed. Each functional has its own relaxations. Signs are for an axis along the polarisation, as counted from the fluorite structure. This quantity wasn't checked against measurements in HfO2 or ZrO2."], "members": [{"member": "Hf0.5Zr0.5O2", "r²SCAN": -5.97, "PBEsol": -5.72, "LDA": -5.87, "HSE06": -6.07}, {"member": "HfO2", "r²SCAN": -2.67, "PBEsol": -2.78, "LDA": -3.01, "HSE06": -2.81}, {"member": "ZrO2", "r²SCAN": -2.74, "PBEsol": -2.93, "LDA": -3.19, "HSE06": -2.82}]}, {"quantity": "the tetragonal phase's mean static permittivity", "methods_and_checks": ["DFT, for one domain at 0 K, from structures that the learned potential PET-MAD proposed. Each functional has its own relaxations. Against measurements, the static permittivity of stress-free cells in r²SCAN+rVV10 had errors of −31 to +145% (8 values) in HfO2 and its alloys and −11 to +27% (6 values) in ZrO2 and its alloys."], "members": [{"member": "Hf0.5Zr0.5O2", "note": "In every method the tetragonal cell has distorted with the cell's own period, and only 48 to 57% of the Hf and Zr that could have eight bonds keep them. That can halve its permittivity.", "r²SCAN+rVV10": 29.8, "r²SCAN": 32.1, "PBEsol": 31.3, "LDA": 27.5, "HSE06": 29.9}, {"member": "HfO2", "note": "In every method the tetragonal cell has distorted with the cell's own period, and only 38% of the Hf and Zr that could have eight bonds keep them. That can halve its permittivity. In PBEsol the tetragonal phase's gap is under 0.6 eV, where a functional's error in the gap can weigh heavily on the responses.", "r²SCAN+rVV10": 24.3, "r²SCAN": 25.5, "PBEsol": 27.0, "HSE06": 25.1}, {"member": "ZrO2", "note": "In every method the tetragonal cell has distorted with the cell's own period, and only 38 to 52% of the Hf and Zr that could have eight bonds keep them. That can halve its permittivity. In LDA the tetragonal phase's gap is under 0.6 eV, where a functional's error in the gap can weigh heavily on the responses.", "r²SCAN+rVV10": 26.6, "r²SCAN": 29.6, "PBEsol": 34.9, "LDA": 28.4, "HSE06": 25.5}], "agreement": {"margin": 0.3, "all methods": {"on_each_member's_sign": {"agree": 3, "disagree": 0}, "on_each_pair's_order": {"agree": 2, "disagree": 1}}, "r²SCAN against r²SCAN+rVV10": {"on_each_member's_sign": {"agree": 3, "disagree": 0}, "on_each_pair's_order": {"agree": 3, "disagree": 0}, "mean_difference": 2.17, "mean_absolute_difference_as_percent_of_the_mean_size": 8.1, "mean_absolute_difference_in_changes_between_members_as_percent_of_their_mean_size": 32.7}, "PBEsol against r²SCAN+rVV10": {"on_each_member's_sign": {"agree": 3, "disagree": 0}, "on_each_pair's_order": {"agree": 2, "disagree": 1}, "mean_difference": 4.17, "mean_absolute_difference_as_percent_of_the_mean_size": 15.5, "mean_absolute_difference_in_changes_between_members_as_percent_of_their_mean_size": 123.6}, "HSE06 against r²SCAN+rVV10": {"on_each_member's_sign": {"agree": 3, "disagree": 0}, "on_each_pair's_order": {"agree": 3, "disagree": 0}, "mean_difference": -0.0667, "mean_absolute_difference_as_percent_of_the_mean_size": 2.5, "mean_absolute_difference_in_changes_between_members_as_percent_of_their_mean_size": 34.5}, "LDA against r²SCAN+rVV10": {"on_each_member's_sign": {"agree": 2, "disagree": 0}, "on_each_pair's_order": {"agree": 0, "disagree": 1}, "mean_difference": -0.25, "mean_absolute_difference_as_percent_of_the_mean_size": 7.3, "mean_absolute_difference_in_changes_between_members_as_percent_of_their_mean_size": 128.1}}}, {"quantity": "the monoclinic phase's mean static permittivity", "methods_and_checks": ["DFT, for one domain at 0 K, from structures that the learned potential PET-MAD proposed. Each functional has its own relaxations. Against measurements, the static permittivity of stress-free cells in r²SCAN+rVV10 had errors of −31 to +145% (8 values) in HfO2 and its alloys and −11 to +27% (6 values) in ZrO2 and its alloys."], "members": [{"member": "Hf0.5Zr0.5O2", "r²SCAN+rVV10": 17.7, "r²SCAN": 18.1, "PBEsol": 18.9, "LDA": 18.0, "HSE06": 17.4}, {"member": "HfO2", "note": "Its own record lists a doubt. In PBEsol and LDA the monoclinic phase's gap is under 0.6 eV, where a functional's error in the gap can weigh heavily on the responses.", "r²SCAN+rVV10": 16.5, "r²SCAN": 16.9, "PBEsol": 17.6, "LDA": 17.0, "HSE06": 16.3}, {"member": "ZrO2", "r²SCAN+rVV10": 18.9, "r²SCAN": 19.3, "PBEsol": 20.1, "LDA": 19.0, "HSE06": 18.6}], "agreement": {"margin": 0.2, "all methods": {"on_each_member's_sign": {"agree": 3, "disagree": 0}, "on_each_pair's_order": {"agree": 3, "disagree": 0}}, "r²SCAN against r²SCAN+rVV10": {"on_each_member's_sign": {"agree": 3, "disagree": 0}, "on_each_pair's_order": {"agree": 3, "disagree": 0}, "mean_difference": 0.4, "mean_absolute_difference_as_percent_of_the_mean_size": 2.3, "mean_absolute_difference_in_changes_between_members_as_percent_of_their_mean_size": 0.0}, "PBEsol against r²SCAN+rVV10": {"on_each_member's_sign": {"agree": 3, "disagree": 0}, "on_each_pair's_order": {"agree": 3, "disagree": 0}, "mean_difference": 1.17, "mean_absolute_difference_as_percent_of_the_mean_size": 6.6, "mean_absolute_difference_in_changes_between_members_as_percent_of_their_mean_size": 4.2}, "LDA against r²SCAN+rVV10": {"on_each_member's_sign": {"agree": 3, "disagree": 0}, "on_each_pair's_order": {"agree": 3, "disagree": 0}, "mean_difference": 0.3, "mean_absolute_difference_as_percent_of_the_mean_size": 1.7, "mean_absolute_difference_in_changes_between_members_as_percent_of_their_mean_size": 16.7}, "HSE06 against r²SCAN+rVV10": {"on_each_member's_sign": {"agree": 3, "disagree": 0}, "on_each_pair's_order": {"agree": 3, "disagree": 0}, "mean_difference": -0.267, "mean_absolute_difference_as_percent_of_the_mean_size": 1.5, "mean_absolute_difference_in_changes_between_members_as_percent_of_their_mean_size": 4.2}}}]}